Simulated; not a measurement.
{"formula": "YSc2ZrO", "space_group": "P4/mmm", "property": "relaxed structure and formation energy", "method": {"name": "r²SCAN", "program": "dft", "known_error": "On compounds other than oxides and halides in our tests, it missed measured formation enthalpies by 0.06 eV per atom and volumes by 1.6% on average. Its competing phases and elements may have used any of our builds. Put on one zero, their energies agreed within 0.13 meV per atom in nine of ten, but about one magnetic run in fifty ended in another state."}, "notes": ["A learned potential took the relaxation's first steps, and DFT finished it. No distortion of lower symmetry was looked for, except any that an order of spins or orbitals brings, so the crystal may be unstable against one.", "The hull is built from a list of measured and predicted phases of these elements, in the same method. Most of those were relaxed by a learned potential and then loosely by DFT, which in a few left the potential's cell as it was.", "In our tests the cohesive energies of 22 transition metals missed by 0.4 eV per atom on average, and a compound carries its elements' errors in proportion.", "The states at the Fermi level are averaged over about 0.1 eV.", "Our list of phases has no other structure of this formula, so none was compared.", "r²SCAN can give a metal moments that are too large, or that the real one lacks, and can choose the wrong order."], "caution": "Some of these results are doubtful; see the notes after them.", "values": {"formation_energy_eV_per_atom": -1.172, "energy_above_hull_meV_per_atom": 123, "cohesive_energy_eV_per_atom": 5.31, "band_gap_eV": 0.0, "states_at_fermi_level_per_eV_per_atom": 0.8, "unenhanced_sommerfeld_coefficient_mJ_per_K2_per_mol_of_atoms": 1.88, "density_g_per_cm3": 4.74, "volume_Å3_per_atom": 20.04, "magnetic_order": "ferromagnetic", "kind_of_order_is_decided_in_this_method": true, "net_moment_μB_per_formula_unit": 1.07, "dimensions_of_bonding": 3, "is_polar": false, "nearest_neighbours_Å": {"Sc–O": 2.24, "Y–O": 2.5, "Y–Zr": 3.16}, "neighbours": {"Y": "2 O at 2.50 Å (180° apart), 4 Zr at 3.16 Å and 8 Sc at 3.36 Å", "Sc": "2 O at 2.24 Å (180° apart), 4 Sc at 3.16 Å, 4 Y at 3.36 Å and 4 Zr at 3.36 Å", "Zr": "4 Y at 3.16 Å and 8 Sc at 3.36 Å [cuboctahedron]", "O": "4 Sc at 2.24 Å and 2 Y at 2.50 Å [OSc₄Y₂ octahedron]"}, "lowest_mixture_of_other_formulas": [{"formula": "Sc", "share_of_atoms": 0.342}, {"formula": "Y3ScO6", "space_group": "R-3", "share_of_atoms": 0.333, "formation_energy_eV_per_atom": -3.873, "structure_is_by_analogy": true}, {"formula": "ScZr8", "space_group": "P6/mmm", "share_of_atoms": 0.225, "formation_energy_eV_per_atom": -0.02, "structure_is_by_analogy": true}, {"formula": "Y", "share_of_atoms": 0.1}], "energy_above_that_mixture_meV_per_atom": 123}, "structure": {"cell": {"a": 4.476, "c": 5.003}, "sites": [["Y", "1a", 0, 0, 0], ["Sc", "2e", 0, 0.5, 0.5], ["Zr", "1c", 0.5, 0.5, 0], ["O", "1b", 0, 0, 0.5]], "relaxed_in": "r²SCAN", "before_relaxation": {"source": "a calculated one from the Alexandria database", "space_group": "P4/mmm", "cell": {"a": 4.474, "c": 4.976}, "sites": [["Y", "1a", 0, 0, 0], ["Sc", "2e", 0, 0.5, 0.5], ["Zr", "1c", 0.5, 0.5, 0], ["O", "1b", 0, 0, 0.5]]}}, "notes_on_the_results": {"notes": ["The formation energy is relative to hcp Y (ferromagnetic in r²SCAN, unlike the real metal; the moments lower that metal by about 40 meV per Y atom), hcp Sc (ferromagnetic in r²SCAN, unlike the real metal; the moments lower that metal by about 40 meV per Sc atom), ω-Zr (lower in r²SCAN than its usual form) and O₂ molecules.", "In its magnetic order, a distortion shifts atoms by up to 0.07 Å, which is averaged out in the structure that is given."]}, "run_times": {"relaxation_and_ground_state": ["The learned potential PET-MAD, first guess at the structure, which DFT may not use (5 atoms): 9 s on 4 vCPUs (AMD EPYC).", "r²SCAN single point, 14 runs: from 8 s (5 atoms, 320 k-points, light settings) to 75 s (10 atoms, 432 k-points, spin-polarised) on 4 vCPUs (Intel Xeon), summing to 6.8 min.", "r²SCAN single point, 3 runs (spin-polarised): from 27 s (20 atoms, 90 k-points, light settings) to 62 s (20 atoms, 216 k-points) on 16 vCPUs (Intel Xeon), summing to 1.9 min.", "r²SCAN relaxation (5 atoms, 360 k-points, spin-polarised, 5 steps): 38 s on 4 vCPUs (Intel Xeon).", "r²SCAN relaxation, 2 runs (spin-polarised): 56 s (10 atoms, 180 k-points, 7 steps) and 87 s (20 atoms, 90 k-points, 6 steps) on 16 vCPUs (Intel Xeon).", "r²SCAN single point with band energies (10 atoms, 432 k-points, bands at 204 k-points, spin-polarised): 45 s on 16 vCPUs (Intel Xeon).", "Together these used 1.9 vCPU-hours."]}}